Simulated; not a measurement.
{"formula": "Ca5Si2N6", "space_group": "C2/c", "property": "relaxed structure and formation energy", "method": {"name": "r²SCAN", "program": "dft", "known_error": "On compounds other than oxides and halides in our tests, it missed measured formation enthalpies by 0.06 eV per atom and volumes by 1.6% on average. Its competing phases and elements may have used one too. Put on one zero, their energies agreed within 0.13 meV per atom in nine of ten, but about one magnetic run in fifty ended in another state."}, "notes": ["A learned potential took the relaxation's first steps, and DFT finished it. No distortion of lower symmetry was looked for, except any that an order of spins or orbitals brings, so the crystal may be unstable against one.", "The hull is built from a list of measured and predicted phases of these elements, in the same method. Most of those were relaxed by a learned potential and then loosely by DFT, which in a few left the potential's cell as it was.", "A label such as Ca1 counts that element's sites, in the structure's order.", "The formation energy is relative to fcc Ca, diamond Si and N₂ molecules.", "The gap in r²SCAN is typically 20 to 30% too narrow, by our tests."], "structure": {"cell": {"a": 9.788, "b": 6.029, "c": 12.696, "beta": 100.23}, "sites": [["Ca", "4e", 0, 0.119, 0.25], ["Ca", "8f", 0.0646, 0.2399, 0.9989], ["Ca", "8f", 0.1534, 0.4142, 0.7163], ["Si", "8f", 0.2233, 0.37, 0.4241], ["N", "8f", 0.0584, 0.4566, 0.3727], ["N", "8f", 0.1511, 0.0419, 0.6478], ["N", "8f", 0.2242, 0.0689, 0.4376]], "relaxed_in": "r²SCAN", "before_relaxation": {"source": "a calculated one from the Materials Project", "space_group": "C2/c", "cell": {"a": 9.81, "b": 6.04, "c": 12.726, "beta": 100.26}, "sites": [["Ca", "4e", 0, 0.1188, 0.25], ["Ca", "8f", 0.0647, 0.2398, 0.999], ["Ca", "8f", 0.1534, 0.4144, 0.7163], ["Si", "8f", 0.2232, 0.3697, 0.4241], ["N", "8f", 0.0587, 0.4562, 0.3726], ["N", "8f", 0.1513, 0.042, 0.6475], ["N", "8f", 0.2242, 0.0692, 0.4378]]}}, "values": {"formation_energy_eV_per_atom": -1.348, "energy_above_hull_meV_per_atom": 0, "cohesive_energy_eV_per_atom": 5.08, "band_gap_eV": 2.67, "gap_is_direct": false, "least_direct_gap_eV": 2.86, "density_g_per_cm3": 3.07, "volume_Å3_per_atom": 14.18, "magnetic_order": "none", "dimensions_of_bonding": 3, "is_polar": false, "nearest_neighbours_Å": {"Si–N": 1.71, "Ca–N": 2.31}, "neighbours": {"Ca1": "6 N (2 at 2.34, 2 at 2.56 and 2 at 2.95 Å)", "Ca2": "6 N at 2.43 to 2.88 Å [1 more N at 3.24 Å]", "Ca3": "5 N at 2.31 to 2.47 Å", "Si": "4 N at 1.71 to 1.82 Å and 1 Si at 2.39 Å [SiN₄ tetrahedron, angles 97 to 114°]", "N1 and N2": "1 Si at 1.71 to 1.74 Å and 5 Ca at 2.31 to 2.82 Å", "N3": "2 Si at 1.78 and 1.82 Å (83° apart) and 4 Ca at 2.47 to 2.95 Å"}, "shortest_distances_of_other_pairs_Å": {"Ca–Si": 2.89, "Ca–Ca": 3.16}, "lowest_mixture_of_other_formulas": [{"formula": "Ca4SiN4", "space_group": "P2_1/c", "share_of_atoms": 0.692, "formation_energy_eV_per_atom": -1.258, "structure_is_from": "the Materials Project"}, {"formula": "CaSiN2", "space_group": "P2_12_12_1", "share_of_atoms": 0.308, "formation_energy_eV_per_atom": -1.449, "structure_is_from": "our own calculations"}], "energy_above_that_mixture_meV_per_atom": -31}, "measured": ["Measured on Ca5Si2N6 (C2/m): volume 14.34 Å³/atom (293 K, diffraction)."], "notes_on_the_results": {"notes": ["Through its 6 N, Ca1 shares edges with 8 Ca and 2 Si, and corners with 6 Ca (Ca–N–Ca 99 to 167°) and 4 Si. Through its 6 N, Ca2 shares edges with 7 Ca and 2 Si, and corners with 8 Ca (Ca–N–Ca 109 to 173°) and 4 Si. Through its 5 N, Ca3 shares edges with 5 Ca and 2 Si, and corners with 9 Ca (Ca–N–Ca 95 to 173°) and 2 Si. Through its 4 N, Si shares edges with 5 Ca and 1 Si, and corners with 8 Ca.", "The CaSiN₂ in the mixture lies 14 meV per atom below a measured form, which is in space group Pbca (COD 4311197).", "Another structure of this formula, a measured one (COD 4334786) in space group C2/m, lies 1 meV per atom above the crystal, which counts as a tie, and has nearly the same volume.", "The relaxed crystal is itself among the listed phases, one from the Materials Project, and the Materials Project or the COD lists a sample in its space group.", "No moments survive from a start with parallel spins.", "The band gap is indirect, from the zone-boundary point k = (1, 0, 0) to Γ. The least direct gap lies at the zone-boundary point k = (1, 0, 0). Here k is in the reciprocal axes of the conventional cell."]}, "run_times": {"relaxation_and_ground_state": ["r²SCAN single point, 2 runs (26 atoms): 13 s (120 k-points) and 15 s (30 k-points, spin-polarised) on 16 vCPUs (AMD EPYC).", "r²SCAN relaxation (26 atoms, 30 k-points, 6 steps): 7 s on 16 vCPUs (AMD EPYC).", "r²SCAN single point with band energies, 2 runs (26 atoms, 30 k-points): 9 s (bands at 19 k-points) and 16 s (bands at 78 k-points) on 16 vCPUs (AMD EPYC).", "Together these used 16 vCPU-minutes."]}}